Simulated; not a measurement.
{"step": "CH3C(O)CHCCH2* → CH3CCHCCH2* + O*", "face": "η₂-CuAl(001)", "about": "Part of a network of reactions for the thermal atomic layer deposition of CuAl on itself. The slab was cut from the crystal at rev-vdW-DF2's lattice (a = 12.064, b = 4.085, c = 6.914 Å), and is 11.3 Å thick, with its lowest 70% of atoms held and Al and Cu outermost. That cell is monoclinic, with β = 124.9°. In rev-vdW-DF2 it had the lowest surface energy of 43 endings of 6 low-index faces that aren't polar, each in its smallest cell, at chemical potentials midway between those of the film's equilibria with its two neighbouring solids. In rev-vdW-DF2's tests of this slab with Cl, CO and an adatom, a finer k-mesh than the energies' moved an energy of adsorption by up to 0.02 eV (1.6%), a wider cell (where the site was the same) by 0.01 eV (1.1%), and more held layers by 0.05 eV (3.6%), where the percentages are of those energies' mean size. The film is taken to be this form of the crystal, though it may grow in another, or be amorphous.", "method": "Plane-wave PAW DFT in our DFT code. rev-vdW-DF2 made the structures and vibrations, from starts that learned potentials proposed, and r²SCAN+rVV10, optB88-vdW and RPBE are single points on those structures. optB88-vdW is close kin to rev-vdW-DF2, so their agreement shows little, and RPBE has no dispersion, so it binds large fragments too weakly. A star marks what is adsorbed. Each fragment is alone in its cell on a clean face, where a film that grows is crowded and rough. Energies are electronic, with no zero-point energy unless they say so. The slab is Al60Cu55, with its lowest 80 atoms held, in a cell of 1.23 nm² by 27.5 Å, with a dipole correction. Its k-mesh is 2×2 shifted for structures and 3×3 shifted for energies, which are extrapolated from a Gaussian smearing of 0.2 eV. Each energy had a search for lower electronic states. rev-vdW-DF2's also tested for a magnet, and the other methods have spin only where it found one. Wavenumbers are with the slab held still, so by the reduced mass the stretch of a bond to one of its atoms is too low, by up to about half where that atom is much the lighter. Reactants and products are each at their lowest found, and apart, from runs that aren't among those timed here. Free molecules and solids were relaxed in rev-vdW-DF2 too, in cells and meshes of their own, and each method has one cutoff for them and the slab. Atoms count as bonded within 1.22 times the sum of their covalent radii plus 0.1 Å, and hollows of different stacking aren't told apart.", "search": "The learned potential PET-MAD began 18 scans and 40 guesses with the bonds half made, and refined the lowest, which it also tried at 24 other places. Another learned potential climbed from 32 copies of the lowest tops. DFT tried 2 of the lowest paths, and a lower one may exist. Moves between sites and conformers are taken to be faster than the step. One calculator jumped between all these structures, which is the likely cause of any warning on its trajectory's energy.", "known_errors": ["Against 15 barriers of small molecules on Ru, Rh, Ir and NiAl, derived from measurements (three are those of functionals that match molecular beams, one of them RPBE), the mean absolute error was 0.41 eV (46% of the mean size) in rev-vdW-DF2, 0.50 (55%) in r²SCAN+rVV10, 0.35 (39%) in optB88-vdW and 0.16 (18%) in RPBE. On average rev-vdW-DF2 put the 7 from the gas 0.56 eV (77%) too low, the 5 splittings on the surface 0.29 eV (31%) too low and the 3 recombinations 0.28 eV (22%) too high. In rev-vdW-DF2, 29 differences between them of over 0.2 eV (0.87 on average) were 58% off, and 86% had the right sign. So rev-vdW-DF2 missed our pass mark (0.2 eV and 25%, with differences under 50% off and 85% right in sign). RPBE met it. Trends between faces are barely tested. No measured case had a halogen, a precursor or a large ligand, or was on Mo or a silicide.", "A random 162 steps were searched again on PET-MAD alone, about three times as hard and from another seed. In rev-vdW-DF2 its top was over 0.1 eV lower (about 14% of a typical barrier) in 24, and that much higher in 11. Only 10 of the lower ones were converged saddles that lead to the products, and those were at most 0.5 eV lower.", "As a test of the program alone, VASP made r²SCAN+rVV10 single points on the same structures for 1099 steps of smaller fragments without spin. Its barriers differed from our DFT code's by a mean 0.004 eV (0.6% of their mean size), and by at most 0.03."], "outcome": "The top is a saddle that was converged on DFT's forces, with a negative curvature along its mode. DFT relaxations from its two sides gave the structures before and after it. Those could stop at 0.05 eV/Å, so either may be a shelf and no true minimum.", "top_above_the_reactants_eV": {"rev-vdW-DF2": 0.88, "r²SCAN+rVV10": 1.03, "optB88-vdW": 0.78, "RPBE": 1.14, "range": "0.36 eV, 38% of their mean size (0.25 eV without RPBE)"}, "top_above_the_free_molecule_eV": {"rev-vdW-DF2": -2.4, "r²SCAN+rVV10": -2.43, "optB88-vdW": -2.67, "RPBE": -0.95, "range": "1.72 eV, 81% of their mean size (0.27 eV without RPBE)", "signs": "agree"}, "reaction_energy_eV": {"rev-vdW-DF2": -0.35, "r²SCAN+rVV10": -0.15, "optB88-vdW": -0.52, "RPBE": -0.33, "range": "0.37 eV, 110% of their mean size (0.37 eV without RPBE)", "signs": "agree"}, "rates": {"about": "By transition-state theory, at kT/h over the highest in free energy of the top and the two sides, with no tunnelling, diffusion or count of equivalent paths. Where two fragments meet, a constant is per site, and is to be multiplied by both coverages. The adsorbate's atoms vibrate harmonically on a rigid slab, with imaginary modes and those under 50 cm⁻¹ raised to that, which understates the entropy of what is loosely bound.", "°C": [200, 300, 400], "forward": {"rev-vdW-DF2_zero_point_change_to_the_top_eV": -0.11, "rev-vdW-DF2_prefactor_over_the_top_at_300_°C_per_s": "1.3e+12", "log10_rate_constant_per_s": {"rev-vdW-DF2": [3.9, 5.3, 6.4], "r²SCAN+rVV10": [2.3, 4.0, 5.3], "optB88-vdW": [5.0, 6.2, 7.2], "RPBE": [1.1, 3.1, 4.4], "range": [3.9, 3.1, 2.8], "range_without_RPBE": [2.7, 2.2, 1.9]}}, "backward": {"rev-vdW-DF2_zero_point_change_to_the_top_eV": -0.04, "rev-vdW-DF2_prefactor_over_the_top_at_300_°C_per_s": "2.8e+12", "log10_rate_constant_per_s": {"rev-vdW-DF2": [-0.2, 2.0, 3.6], "r²SCAN+rVV10": [0.3, 2.4, 3.9], "optB88-vdW": [-0.9, 1.5, 3.1], "RPBE": [-2.8, -0.1, 1.8], "range": [3.1, 2.5, 2.1], "range_without_RPBE": [1.2, 0.9, 0.8]}}, "from_the_gas": {"about": "Of an ideal gas that is trapped at every collision, and then either leaves or takes this step, on 15 sites a nm².", "collisions_per_site_and_s_at_10_Pa": [8900.0, 8100.0, 7500.0], "log10_chance_per_collision": {"rev-vdW-DF2": [0.0, 0.0, 0.0], "r²SCAN+rVV10": [0.0, 0.0, 0.0], "optB88-vdW": [0.0, 0.0, 0.0], "RPBE": [0.0, 0.0, -0.2], "range": [0.0, 0.0, 0.2], "range_without_RPBE": [0.0, 0.0, 0.0]}}}, "in_rev-vdW-DF2": {"apart": {"CH3C(O)CHCCH2*": "C to 1 Al (×2); O to 1 Al", "CH3CCHCCH2*": "C to 1 Al (×3)", "O*": "O to 2 Al"}, "along_the_path": {"before": {"eV_against_the_top_on_the_structures_mesh": -0.8, "parting_C7–O12_Å": 1.47, "bonded": "C to 1 Al (×2); C to 1 Al and 1 Cu; O to 2 Al"}, "top": {"eV_against_the_top_on_the_structures_mesh": 0.0, "parting_C7–O12_Å": 2.17, "bonded": "C to 1 Al (×2); C to 1 Al and 1 Cu; O to 2 Al"}, "after": {"eV_against_the_top_on_the_structures_mesh": -0.44, "parting_C7–O12_Å": 3.11, "bonded": "C to 1 Al (×2); C to 1 Al and 1 Cu; O to 2 Al"}}, "at_the_top": {"bonds_to_the_slab_Å": {"C1–Al(s)": [2.05], "C4–Al(s)": [2.03], "C4–Cu(s)": [2.15], "C7–Al(s)": [2.04], "O12–Al(s)": [1.78, 1.82]}, "own_bonds_Å": {"C1–C4": 1.49, "C4–C5": 1.4, "C5–C7": 1.43, "C7–C8": 1.5}, "bader_charge_e": -3.2, "bader_charges_e": {"C1": -0.58, "C4": -0.69, "C5": -0.07, "C7": -0.48, "C8": 0.03, "O12": -1.49}, "work_function_eV": {"clean": 4.09, "with_it": 3.95}, "d_band_centre_of_the_bonded_atoms_when_clean_eV": -3.45, "largest_move_of_a_slab_atom_Å": 0.92, "wavenumbers_cm-1": "336i 98 137 157 180 223 239 253 318 368 418 459 497 549 581 606 772 911 933 960 1003 1055 1107 1175 1227 1330 1361 1379 1402 1431 2899 2901 2925 2954 2962 2994", "structure_Å": "C1 0.00 0.00 1.97; H2 1.00 -0.32 2.30; H3 -0.75 -0.31 2.72; C4 -0.08 1.45 1.61; C5 -0.87 2.35 2.33; H6 -1.24 2.03 3.32; C7 -1.15 3.71 1.98; C8 -1.34 4.70 3.09; H9 -1.14 5.72 2.74; H10 -2.40 4.69 3.41; H11 -0.71 4.49 3.96; O12 0.87 4.16 1.32; Al(s) -0.32 -0.85 0.13; Cu(s) -1.15 1.57 -0.25; Al(s) 1.21 2.57 0.52; Al(s) -2.10 3.93 0.18; Al(s) 1.04 5.47 0.12"}}, "notes": ["No barrier was sought between the gas and its adsorbed state."], "notes_on_the_results": {"doubts": ["The top moves an atom of the slab by 0.92 Å, so it doesn't simply lie on the face as that was cut."]}, "run_times": ["a search for a fragment's poses with the learned potential PET-MAD (127 atoms): 1,111 s on 16 vCPUs (AMD EPYC).", "a search for a step's saddles with the learned potential PET-MAD (127 atoms): 3,091 s on 16 vCPUs (Intel Xeon).", "rev-vdW-DF2 search for a saddle and its ends in our DFT code, with the learned potential PET-MAD choosing the steps, 2 runs (127 atoms): 1,113 to 1,819 s each on 16 vCPUs (Intel Xeon).", "rev-vdW-DF2 relaxation of a slab in our DFT code (115 atoms): 109 s on 16 vCPUs (Intel Xeon).", "rev-vdW-DF2 single point on a slab in our DFT code, with a search for lower electronic states, 3 runs (115 to 127 atoms): 61 to 1,110 s each on 16 vCPUs (Intel Xeon).", "r²SCAN+rVV10 single point on a slab in our DFT code, with a search for lower electronic states, 2 runs (115 to 127 atoms): 171 to 340 s each on 16 vCPUs (AMD EPYC, Intel Xeon).", "optB88-vdW single point on a slab in our DFT code, with a search for lower electronic states, 2 runs (115 to 127 atoms): 63 to 266 s each on 16 vCPUs (AMD EPYC, Intel Xeon).", "RPBE single point on a slab in our DFT code, with a search for lower electronic states, 2 runs (115 to 127 atoms): 43 to 88 s each on 16 vCPUs (AMD EPYC).", "searches for saddles and their ends with a learned potential, and not DFT (127 atoms): 30 s on one shared H100.", "rev-vdW-DF2 force constants of an adsorbate by finite differences in our DFT code, 2 runs (127 atoms): 1,163 to 1,711 s each on 16 vCPUs (AMD EPYC, Intel Xeon)."]}